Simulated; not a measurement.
{"formula": "SrNb6O16", "space_group": "Amm2", "property": "spontaneous polarisation and its reversal", "method": {"name": "r²SCAN, by the Berry phase along a path from a relaxed non-polar structure, at 0 K", "program": "The DFT code, with our own scripts for that structure, the path, the branch and the barrier", "known_error": "In our tests on 22 ferroelectric phases, the polarisation at 0 K was typically 28% from the one measured at finite temperature and usually too high, by half or more in all five with barriers under 5 meV per atom. At worst it was 6.6 times the measured one in SrBi₂Ta₂O₉ and 3.5 times in Sn₂P₂S₆, or 1.9 and 2.3 times other published values, which we took up only after seeing those misses. No measurement tests the barrier or the field."}, "notes": ["The polarisation is the change from the reference, a non-polar structure halfway to the reversed crystal, on the one branch that the Berry phase follows over 7 points of a path from there to the crystal, which are interpolated and not relaxed. It is the charge that this route carries, and one that moves other atoms, or turns whole molecules, can give another size or the opposite sign.", "The reference was relaxed with its symmetry held, and is given with its own axes, origin and order of sites.", "The ideal field comes from the path's steepest slope of the energy against the polarisation, with the whole crystal turning over at once. Real crystals switch at far lower fields, by moving the walls between domains, if they don't break down first.", "The remaining notes are on the crystal's structure and ground state.", "The gap in r²SCAN is typically 20 to 30% too narrow, by our tests."], "caution": "Some of these results are doubtful; see the notes after them.", "structure": {"cell": {"a": 3.862, "b": 10.361, "c": 14.839}, "sites": [["Sr", "2a", 0, 0, -0.0005], ["Nb", "2b", 0.5, 0, 0.1914], ["Nb", "2b", 0.5, 0, 0.4051], ["Nb", "4e", 0.5, 0.1817, 0.8368], ["Nb", "4e", 0.5, 0.1868, 0.5837], ["O", "2a", 0, 0, 0.1747], ["O", "2a", 0, 0, 0.396], ["O", "2b", 0.5, 0, 0.5417], ["O", "2b", 0.5, 0, 0.8864], ["O", "4d", 0, 0.1716, 0.86], ["O", "4d", 0, 0.186, 0.5861], ["O", "4e", 0.5, 0.1242, 0.2879], ["O", "4e", 0.5, 0.1277, 0.0844], ["O", "4e", 0.5, 0.1483, 0.7145], ["O", "4e", 0.5, 0.1926, 0.4451]], "relaxed_in": "r²SCAN", "starting_structure": "a calculated one from the Materials Project"}, "values": {"spontaneous_polarisation_μC_per_cm2": 19.4, "switching_barrier_upper_bound_meV_per_atom": 39.1, "polar_well_depth_upper_bound_meV_per_atom": 22.5, "ideal_switching_field_upper_bound_MV_per_cm": 60.0, "its_components_along_the_axes_μC_per_cm2": {"c": -19.4}, "quanta_between_branches_μC_per_cm2": {"c": 80.1}, "shifts_along_the_polarisation_Å": {"Sr": -0.04, "Nb1": -0.09, "Nb2": -0.01, "Nb3": 0.02, "Nb4": 0.37, "O1": 0.06, "O2": -0.11, "O3": -0.1, "O4": 0.11, "O5": -0.1, "O6": 0.27, "O7": -0.17, "O8": 0.05, "O9": 0.05, "O10": -0.09}, "reference_band_gap_eV": 2.19, "reference_energy_above_the_crystal_meV_per_atom": 27.9, "reference_structure": {"space_group": "P2/m", "cell": {"a": 8.748, "b": 3.824, "c": 9.514, "beta": 114.86}, "sites": [["Sr", "1a", 0, 0, 0], ["Nb", "2n", 0.1087, 0.5, 0.7328], ["Nb", "2n", 0.3028, 0.5, 0.4877], ["Nb", "2n", 0.4022, 0.5, 0.1422], ["O", "1e", 0.5, 0.5, 0], ["O", "1f", 0, 0.5, 0.5], ["O", "2m", 0.1271, 0, 0.7646], ["O", "2m", 0.2728, 0, 0.4906], ["O", "2m", 0.3671, 0, 0.1551], ["O", "2n", 0.1174, 0.5, 0.2745], ["O", "2n", 0.1791, 0.5, 0.9728], ["O", "2n", 0.3275, 0.5, 0.7099], ["O", "2n", 0.4431, 0.5, 0.3682]]}}, "ground_state": {"method": "r²SCAN", "program": "dft", "energy_above_hull_meV_per_atom": 19, "magnetic_order": "none"}, "notes_on_the_results": {"notes": ["The shifts of the crystal's sites run from the reference to the crystal, and are measured from the mean of the O atoms. The largest shift in any direction is 0.97 Å, of Sr.", "The path has a hump, 56% of the way from the crystal to the reference. It may be far smaller or absent on a better path, and another route could be easier. Without the hump, the barrier would be the reference's own height.", "The path has a gap at every point that was calculated.", "Another reference, in space group P2/m, lies 22.5 meV per atom above the crystal, so the polar well is at most that deep. Its unrelaxed path's barrier is 122 meV per atom. It gives the same polarisation."]}, "run_times": {"this_property": ["The learned potential PET-OMat, screening of polarisation-switching paths (23 atoms, 2 paths): 20 s on 4 vCPUs (AMD EPYC).", "r²SCAN relaxation, 3 runs (23 atoms, 36 k-points): from 7 s (2 steps) to 58 s (13 steps) on 16 vCPUs, summing to 2.0 min.", "r²SCAN single point, 2 runs (23 atoms): 6 s (140 k-points) and 6 s (120 k-points) on 16 vCPUs (AMD EPYC).", "r²SCAN single point with band energies, 3 runs (23 atoms, 36 k-points): from 8 s (bands at 86 k-points) to 13 s (bands at 84 k-points) on 16 vCPUs, summing to 31 s.", "r²SCAN single point with band energies (23 atoms, 36 k-points, bands at 10 k-points): 11 s on 4 vCPUs (AMD EPYC).", "r²SCAN single point with Berry-phase polarisation, 13 runs (23 atoms, 144 k-points): 30 to 44 s each on 16 vCPUs (AMD EPYC), summing to 8.1 min.", "Together these used 2.9 vCPU-hours."]}}